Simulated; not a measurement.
{"formula": "SrYAl3O7", "space_group": "Cmm2", "property": "lattice thermal conductivity", "of": {"temperature_K": 300}, "method": {"name": "harmonic phonons by finite displacements in r²SCAN", "program": "Our DFT code for the forces and phonopy 4.13 for the interpolation, with our own scripts for the force constants and sums", "known_error": "In our tests of r²SCAN, 11 of 136 crystals with a measured structure had an imaginary mode, and in 7 crystals whose lowest mode was at 20i to 73i cm⁻¹, VASP's lay within 9 cm⁻¹ of it."}, "notes": ["Wavevectors q are in the reciprocal axes of the conventional cell.", "The remaining notes are on the crystal's structure and ground state.", "The gap in r²SCAN is typically 20 to 30% too narrow, by our tests."], "caution": "Some of these results are doubtful; see the notes after them.", "values": {"conductivity_W_per_m_K": null}, "structure": {"cell": {"a": 10.906, "b": 11.109, "c": 5.118}, "sites": [["Sr", "4e", 0, 0.1611, 0], ["Y", "4d", 0.3405, 0, 0.0268], ["Al", "4c", 0.25, 0.25, 0.4998], ["Al", "4d", 0.1498, 0, 0.47], ["Al", "4e", 0, 0.3601, 0.5496], ["O", "2a", 0, 0, 0.3583], ["O", "2b", 0, 0.5, 0.7127], ["O", "4d", 0.1628, 0, 0.8054], ["O", "4e", 0, 0.3746, 0.2106], ["O", "8f", 0.1257, 0.2897, 0.6952], ["O", "8f", 0.2203, 0.122, 0.3034]], "relaxed_in": "r²SCAN", "starting_structure": "a calculated one from the Materials Project"}, "ground_state": {"method": "r²SCAN", "program": "our DFT code", "energy_above_hull_meV_per_atom": 18, "magnetic_order": "none"}, "notes_on_the_results": {"notes": ["No conductivity was calculated, since the Boltzmann equation needs every phonon to be real.", "There are imaginary modes at 1 of the 6 wavevectors that were calculated. The lowest calculated mode is 35i cm⁻¹ at q = (1, 0, 1/2). It has 68% of its kinetic energy on O and 22% on Y. O moves furthest. So the crystal would distort at 0 K, unless zero-point motion prevents it. Heat can make such a structure stable, which harmonic phonons can't show."]}, "run_times": {"this_property": ["Our DFT code, r²SCAN single point (24 atoms, 64 k-points): 29 s on 4 vCPUs (AMD EPYC).", "Our DFT code, r²SCAN single point, 179 runs: from 10 s (24 atoms, 64 k-points) to 44 s (48 atoms, 32 k-points) on 16 vCPUs, summing to 66 min.", "Our DFT code, r²SCAN DFPT permittivity and Born charges with their ground state (24 atoms, 32 k-points, further k-points of its own for the field's response): 22 s on 16 vCPUs (AMD EPYC).", "phonopy, phonon spectrum and thermal properties from given force constants (24 atoms): 6 s on 4 vCPUs (AMD EPYC).", "phonopy, phonon density of states from given force constants (24 atoms): 2 s on 4 vCPUs (AMD EPYC).", "Together these used 18 vCPU-hours."]}}